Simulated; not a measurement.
{"formula": "Cs2Be2O3", "space_group": "P2_1/c", "property": "effective masses", "method": {"name": "r²SCAN without spin–orbit coupling or phonons, as the bare bands' conductivity masses, averaged over each edge's carriers at 300 K", "program": "The DFT code and BoltzTraP2 26.3.1", "known_error": "We have no test on bands as narrow as its holes', whose masses depend strongly on the functional, and whose real carriers often hop as small polarons, while in our tests the electrons' masses of 12 semiconductors were 8% off HSE06's."}, "notes": ["A carrier's mass is the harmonic mean over directions.", "The distance to the next band is the least at one k-point, among the states within 0.1 eV of the edge.", "Values are capped at 50 mₑ. A heavier mass is only rough, and the interpolation's noise can make it far too light.", "Coordinates of k are in the reciprocal axes of the conventional cell.", "The remaining notes are on the crystal's structure and ground state.", "The gap in r²SCAN is typically 20 to 30% too narrow, by our tests."], "caution": "The crystal's structure or ground state is in some doubt; see the notes after the results.", "values": {"electron_mass_mₑ": 0.47, "electron_masses_by_direction_mₑ": {"along b": 0.43, "at 23° from the normal to the bc plane": 0.47, "at 4° from [10−1]": 0.53}, "electron_density_of_states_mass_mₑ": 0.46, "effective_density_of_conduction_states_at_300_K_per_cm3": 7.9e+18, "conduction_bottom_at": "Γ", "distance_to_the_next_conduction_band_eV": 1.1, "hole_mass_mₑ": 8.3, "hole_masses_by_direction_mₑ": {"along a": 3.0, "normal to the ab plane": "over 50", "along b": "over 50"}, "hole_density_of_states_mass_mₑ": 15, "effective_density_of_valence_states_at_300_K_per_cm3": 1.4e+21, "valence_top_at": "near k = (0.48, 0, −0.26)", "distance_to_the_next_valence_band_eV": 0.0}, "structure": {"cell": {"a": 4.967, "b": 9.46, "c": 6.77, "beta": 115.24}, "sites": [["Cs", "4e", 0.2299, 0.1542, 0.4326], ["Be", "4e", 0.3014, 0.5041, 0.5016], ["O", "2a", 0, 0, 0], ["O", "4e", 0.3943, 0.5477, 0.3151]], "relaxed_in": "r²SCAN", "starting_structure": "a calculated one, made by putting other elements into a structure from the Materials Project or the Crystallography Open Database and relaxing it with the learned potential PET-OMat"}, "ground_state": {"method": "r²SCAN", "program": "dft", "energy_above_hull_meV_per_atom": 25, "magnetic_order": "none"}, "notes_on_the_results": {"notes": ["Holes, whose edge lies at a point near k = (0.48, 0, −0.26): 2.98 mₑ along a, 57 normal to the ab plane and 96 along b, with a harmonic mean of 8.26. Their density-of-states mass, with all bands and valleys, is 14.8 mₑ. At the edge's own wavevector, the next band lies 0.03 eV lower. Among the states within 0.1 eV of the edge, that vertical distance falls to zero.", "The remaining notes are on the crystal's structure and ground state.", "The crystal lies 25 meV per atom above another structure of this formula, one built by analogy with a form of Rb₂Fe₂O₃, in space group Pnma."]}, "run_times": {"this_property": ["r²SCAN single point with band energies, 5 runs (14 atoms, 40 k-points): from 5 s (bands at 147 k-points) to 18 s (bands at 284 k-points) on 16 vCPUs, summing to 61 s.", "r²SCAN single point with band energies, 2 runs (14 atoms, 40 k-points): 7 s (bands at 1 k-point) and 15 s (bands at 35 k-points) on 4 vCPUs (Intel Xeon).", "BoltzTraP2, band interpolation and Boltzmann transport (14 atoms, 7 bands, 490 irreducible k-points): 20 s on 4 vCPUs (AMD EPYC).", "Together these used 19 vCPU-minutes."]}}